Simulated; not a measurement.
{"series": "Ca through openings in monolayer 1T-PtSe₂", "what_changes": "the opening", "about": "These values are gathered from the members' own records, and the series may have further members that aren't given here. A pair of members is compared in the methods that have both. The methods disagree on it if two put it in opposite orders, each by more than any stated margin, and it's otherwise too close to tell if one is within that margin. Signs are counted likewise. A percentage is null where the mean size is within the margin. Agreement between methods doesn't show that they're right.", "quantities": [{"quantity": "the barrier for one neutral atom to pass through, from where it lands on the upper face (0 where it falls into the opening; a low one can hide a deep trap, as it leaves out the energy to get away), in eV", "methods_and_checks": ["Plane-wave PAW DFT in our DFT code, on a neutral, free-standing sheet. r²SCAN+rVV10 (in TaS₂ and NbS₂, rev-vdW-DF2) relaxed the minima and paths, which the learned potential PET-MAD-S 1.6 proposed, and the other functionals are single points at its structures. The barriers are unchecked, as we found no measured one for a metal's passage through a known opening. Against related measurements, mostly on supported sheets or bulk crystals, r²SCAN+rVV10 missed two of our marks. Taking a top under the free atom's energy plus 0.3 eV as passable, it gave 4 of 5 reported outcomes (3 of them inferred with DFT's help), but not the only one that was blocked, Au at bilayer silica. For K on graphene it gave a binding 46% (0.46 eV) stronger, and a height just over 7% lower, than those on graphite, against marks of 25% and 7%. It met our marks on 6 bond lengths in graphene's holes (1.2% off on average; 4 are EXAFS fits of N-doped carbon powders) and on adatoms' sites and magnetism (5 of 6 right, but not Co's site). The search can miss a lower path or minimum. A second one, with other random starts and twice the effort, moved 5 of 58 random cases' barriers by over 0.1 eV: one down by 0.4 eV (53%), and four up by 8 to 14%. Another learned potential led DFT to a barrier over 0.1 eV lower in 2 of 27 (by 4 to 5%), and to such a deeper minimum in 1 of 28 (by 7% of its binding). Cells about twice as large moved 10 barriers by 0.05 eV on average (1.5% of their mean, but 45% of the smallest), and their binding energies by up to 7%, though the cases that depend most on the k-mesh weren't among them. In 4 cases VASP, on the same structures, differed by up to 0.02 eV in the barrier (at most 8%) and up to 0.13 eV in the binding energy (29% of that one)."], "members": [{"member": "no defect", "note": "The finer k-mesh moved r²SCAN+rVV10's barrier from 2.20 to 2.49 eV, so it probably depends on the cell's size too.", "r²SCAN+rVV10": 2.49, "HSE06+rVV10": 2.81, "rev-vdW-DF2": 2.0, "RPBE": 1.88}, {"member": "one Pt vacancy", "note": "In r²SCAN+rVV10 the opening holds the atom 4.0 eV more tightly than the perfect sheet does, so getting away costs more than passing. At the landing from above the guest has pulled one of the sheet's atoms from its place, so the opening has changed.", "r²SCAN+rVV10": 1.65, "HSE06+rVV10": 1.75, "rev-vdW-DF2": 1.62, "RPBE": 1.75}, {"member": "one Se vacancy in the upper face", "r²SCAN+rVV10": 2.23, "HSE06+rVV10": 2.48, "rev-vdW-DF2": 1.88, "RPBE": 1.73}, {"member": "two Se vacancies, one in each face and as close as they can be", "note": "In r²SCAN+rVV10 the opening holds the atom 2.2 eV more tightly than the perfect sheet does, so getting away costs more than passing.", "r²SCAN+rVV10": 1.34, "HSE06+rVV10": 1.24, "rev-vdW-DF2": 1.35, "RPBE": 1.52}], "agreement": {"margin": 0.1, "all methods": {"on_each_member's_sign": {"agree": 4, "disagree": 0}, "on_each_pair's_order": {"agree": 5, "disagree": 0, "too_close_to_tell": 1}}, "HSE06+rVV10 against r²SCAN+rVV10": {"on_each_member's_sign": {"agree": 4, "disagree": 0}, "on_each_pair's_order": {"agree": 6, "disagree": 0}, "mean_difference": 0.142, "mean_absolute_difference_as_percent_of_the_mean_size": 10.0, "mean_absolute_difference_in_changes_between_members_as_percent_of_their_mean_size": 35.0}, "rev-vdW-DF2 against r²SCAN+rVV10": {"on_each_member's_sign": {"agree": 4, "disagree": 0}, "on_each_pair's_order": {"agree": 6, "disagree": 0}, "mean_difference": -0.215, "mean_absolute_difference_as_percent_of_the_mean_size": 11.4, "mean_absolute_difference_in_changes_between_members_as_percent_of_their_mean_size": 45.2}, "RPBE against r²SCAN+rVV10": {"on_each_member's_sign": {"agree": 4, "disagree": 0}, "on_each_pair's_order": {"agree": 5, "disagree": 0, "too_close_to_tell": 1}, "mean_difference": -0.208, "mean_absolute_difference_as_percent_of_the_mean_size": 18.0, "mean_absolute_difference_in_changes_between_members_as_percent_of_their_mean_size": 73.7}}}, {"quantity": "the atom's binding energy in the deepest minimum that was found at the opening with the sheet's atoms in their places, from the free atom (positive where it binds), in eV", "methods_and_checks": ["Plane-wave PAW DFT in our DFT code, on a neutral, free-standing sheet. r²SCAN+rVV10 (in TaS₂ and NbS₂, rev-vdW-DF2) relaxed the minima and paths, which the learned potential PET-MAD-S 1.6 proposed, and the other functionals are single points at its structures. The barriers are unchecked, as we found no measured one for a metal's passage through a known opening. Against related measurements, mostly on supported sheets or bulk crystals, r²SCAN+rVV10 missed two of our marks. Taking a top under the free atom's energy plus 0.3 eV as passable, it gave 4 of 5 reported outcomes (3 of them inferred with DFT's help), but not the only one that was blocked, Au at bilayer silica. For K on graphene it gave a binding 46% (0.46 eV) stronger, and a height just over 7% lower, than those on graphite, against marks of 25% and 7%. It met our marks on 6 bond lengths in graphene's holes (1.2% off on average; 4 are EXAFS fits of N-doped carbon powders) and on adatoms' sites and magnetism (5 of 6 right, but not Co's site). The search can miss a lower path or minimum. A second one, with other random starts and twice the effort, moved 5 of 58 random cases' barriers by over 0.1 eV: one down by 0.4 eV (53%), and four up by 8 to 14%. Another learned potential led DFT to a barrier over 0.1 eV lower in 2 of 27 (by 4 to 5%), and to such a deeper minimum in 1 of 28 (by 7% of its binding). Cells about twice as large moved 10 barriers by 0.05 eV on average (1.5% of their mean, but 45% of the smallest), and their binding energies by up to 7%, though the cases that depend most on the k-mesh weren't among them. In 4 cases VASP, on the same structures, differed by up to 0.02 eV in the barrier (at most 8%) and up to 0.13 eV in the binding energy (29% of that one)."], "members": [{"member": "no defect", "note": "The finer k-mesh moved r²SCAN+rVV10's barrier from 2.20 to 2.49 eV, so it probably depends on the cell's size too.", "r²SCAN+rVV10": 2.9, "HSE06+rVV10": 2.69, "rev-vdW-DF2": 2.43, "RPBE": 1.9}, {"member": "one Pt vacancy", "note": "At the landing from above the guest has pulled one of the sheet's atoms from its place, so the opening has changed.", "r²SCAN+rVV10": 6.94, "HSE06+rVV10": 6.57, "rev-vdW-DF2": 6.08, "RPBE": 5.5}, {"member": "one Se vacancy in the upper face", "r²SCAN+rVV10": 4.47, "HSE06+rVV10": 4.29, "rev-vdW-DF2": 3.83, "RPBE": 3.19}, {"member": "two Se vacancies, one in each face and as close as they can be", "r²SCAN+rVV10": 5.11, "HSE06+rVV10": 4.87, "rev-vdW-DF2": 4.53, "RPBE": 3.94}], "agreement": {"margin": 0.1, "all methods": {"on_each_member's_sign": {"agree": 4, "disagree": 0}, "on_each_pair's_order": {"agree": 6, "disagree": 0}}, "HSE06+rVV10 against r²SCAN+rVV10": {"on_each_member's_sign": {"agree": 4, "disagree": 0}, "on_each_pair's_order": {"agree": 6, "disagree": 0}, "mean_difference": -0.25, "mean_absolute_difference_as_percent_of_the_mean_size": 5.1, "mean_absolute_difference_in_changes_between_members_as_percent_of_their_mean_size": 4.7}, "rev-vdW-DF2 against r²SCAN+rVV10": {"on_each_member's_sign": {"agree": 4, "disagree": 0}, "on_each_pair's_order": {"agree": 6, "disagree": 0}, "mean_difference": -0.637, "mean_absolute_difference_as_percent_of_the_mean_size": 13.1, "mean_absolute_difference_in_changes_between_members_as_percent_of_their_mean_size": 9.6}, "RPBE against r²SCAN+rVV10": {"on_each_member's_sign": {"agree": 4, "disagree": 0}, "on_each_pair's_order": {"agree": 6, "disagree": 0}, "mean_difference": -1.22, "mean_absolute_difference_as_percent_of_the_mean_size": 25.2, "mean_absolute_difference_in_changes_between_members_as_percent_of_their_mean_size": 11.2}}}]}